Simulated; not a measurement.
{"formula": "NiPd4Pt3", "space_group": "I4/mmm", "property": "Bader charges", "method": {"name": "r²SCAN, with Bader's analysis of the density", "program": "our DFT code", "known_error": "In our tests on over 100 crystals, our DFT code's and VASP's mean charges of an element differed by 0.01 e in the median, and by about 0.3 e at most, in perchlorates, where our DFT code's match a calculation with all the electrons."}, "notes": ["Sites are numbered by element in the order of the structure's list, and are given only where an element's atoms differ by 0.05 e or more.", "A Bader charge is not an oxidation state: in a salt it's usually smaller, and in an alloy it also counts how the atoms share the space.", "Our own script averages the atoms' charges, and gives any maximum of the density on a bond between two like atoms of a non-metal or metalloid to those atoms.", "Electrons between the atoms, as in an electride, count as an atom's unless the density has a maximum there.", "The values leave out spin–orbit coupling.", "The remaining notes are on the crystal's structure and ground state.", "r²SCAN can give a metal moments that are too large, or that the real one lacks, and can choose the wrong order."], "caution": "The crystal's structure or ground state is in some doubt; see the notes after the results.", "values": {"mean_charges_e": {"Ni": 0.46, "Pd": 0.05, "Pt": -0.22}, "charges_of_unlike_sites_e": {"Pt1": -0.34, "Pt2": -0.16}, "mean_basin_volumes_Å3": {"Ni": 10.7, "Pd": 14.2, "Pt": 16.5}}, "structure": {"cell": {"a": 3.876, "c": 15.6}, "sites": [["Ni", "2a", 0, 0, 0], ["Pd", "8g", 0, 0.5, 0.1207], ["Pt", "2b", 0, 0, 0.5], ["Pt", "4e", 0, 0, 0.252]], "relaxed_in": "r²SCAN", "starting_structure": "a calculated one from the Alexandria database"}, "ground_state": {"method": "r²SCAN", "program": "our DFT code", "energy_above_hull_meV_per_atom": 35, "magnetic_order": "ferromagnetic", "kind_of_order_is_decided_in_this_method": false}, "notes_on_the_results": {"notes": ["The remaining notes are on the crystal's structure and ground state.", "The magnetic order is undecided, since an order that lay near or below parallel spins in rougher runs has no final run on this structure.", "A distortion to a lower symmetry strains the crystal by up to 0.4% and shifts atoms by up to 0.02 Å, which is averaged out in the structure that is given."]}, "run_times": {"this_property": ["Our DFT code, r²SCAN single point with Bader charges (32 atoms, 200 k-points, spin-polarised): 21 min on 16 vCPUs (AMD EPYC)."]}}